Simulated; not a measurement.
{"formula": "V8O15", "space_group": "P-1", "property": "effective masses", "method": {"name": "HSE06 without spin–orbit coupling or phonons, as the bare bands' conductivity masses, averaged over each edge's carriers at 300 K", "program": "dft"}, "notes": ["HSE06 can hold up moments and open a false gap in a compound that is really a metal, as many with one d electron or a mixed valence are.", "Coordinates of k are in the reciprocal axes of the conventional cell.", "The remaining notes are on the crystal's structure and ground state.", "r²SCAN+U can choose the wrong magnetic order, or give one to a crystal that really has none."], "caution": "Some of these results are doubtful; see the notes after them.", "structure": {"cell": {"a": 5.454, "b": 6.95, "c": 13.315, "alpha": 101.67, "beta": 97.11, "gamma": 107.45}, "sites": [["V", "2i", 0.1757, 0.1786, 0.4471], ["V", "2i", 0.1893, 0.684, 0.4534], ["V", "2i", 0.2136, 0.5129, 0.1914], ["V", "2i", 0.2178, 0.009, 0.1871], ["V", "2i", 0.2608, 0.3271, 0.9409], ["V", "2i", 0.2625, 0.8253, 0.9293], ["V", "2i", 0.3052, 0.6373, 0.6774], ["V", "2i", 0.308, 0.1538, 0.6872], ["O", "2i", 0.0051, 0.8719, 0.4193], ["O", "2i", 0.0487, 0.5079, 0.3187], ["O", "2i", 0.0732, 0.2168, 0.1559], ["O", "2i", 0.0918, 0.8321, 0.0515], ["O", "2i", 0.121, 0.5178, 0.8907], ["O", "2i", 0.1428, 0.1413, 0.7886], ["O", "2i", 0.1902, 0.8443, 0.6067], ["O", "2i", 0.2071, 0.4609, 0.5212], ["O", "2i", 0.3277, 0.1942, 0.3435], ["O", "2i", 0.3522, 0.8174, 0.2447], ["O", "2i", 0.382, 0.5095, 0.0775], ["O", "2i", 0.3994, 0.1331, 0.9742], ["O", "2i", 0.4259, 0.8255, 0.8175], ["O", "2i", 0.4575, 0.4486, 0.7182], ["O", "2i", 0.4849, 0.1989, 0.5476]], "relaxed_in": "r²SCAN+U (U = 1 eV on V)", "starting_structure": "a calculated one from the Materials Project"}, "values": {"electron_mass_mₑ": 3.3, "electron_mass_in_the_lightest_direction_mₑ": 1.3, "electron_mass_in_the_heaviest_direction_mₑ": "over 50", "electron_density_of_states_mass_mₑ": 2.5, "effective_density_of_conduction_states_at_300_K_per_cm3": 1e+20, "hole_mass_mₑ": 3.5, "hole_mass_in_the_lightest_direction_mₑ": 1.6, "hole_mass_in_the_heaviest_direction_mₑ": "over 50", "hole_density_of_states_mass_mₑ": 2.5, "effective_density_of_valence_states_at_300_K_per_cm3": 9.9e+19}, "ground_state": {"method": "r²SCAN+U", "program": "dft", "energy_above_hull_meV_per_atom": 3, "magnetic_order": "ferromagnetic"}, "notes_on_the_results": {"notes": ["Electrons at 300 K, from the DFT code's levels in HSE06, without spin–orbit coupling, which isn't set up here for magnets. The sums are on a k-mesh of 480 points, which is filled where there are carriers. HSE06's levels were found at 380 distinct points, and give a gap of 0.79 eV. The electrons lie in one valley at the zone-boundary point k = (0.5, 0, 0).", "Over all their valleys, the conductivity mass is 1.34 mₑ at 7° from b, 6.68 at 14° from the normal to the bc plane and 230 normal to the ab plane, with a harmonic mean of 3.34. The density-of-states mass is 2.55 mₑ, and so the complexity factor is 0.7, which is that mass over the conductivity mass's harmonic mean in all three directions, both unrounded, to the power 3/2. Among the calculated states within 0.1 eV of the edge, the next band of its spin lies at least 0.04 eV higher at the same wavevector.", "A mass over 50 mₑ is only rough.", "The electrons' edge is of the majority spin. The density-of-states mass is that of one band with both spins which would hold as many carriers. The masses are averaged over any magnetic domains, with the moments held in their order, which a real crystal may have lost at 300 K.", "Holes at 300 K, from the DFT code's levels in HSE06, without spin–orbit coupling, which isn't set up here for magnets. The sums are on a k-mesh of 480 points, which is filled where there are carriers. HSE06's levels were found at 307 distinct points, and give a gap of 0.79 eV. The holes lie in one valley at the zone-boundary point k = (0.5, −0.5, 0).", "Over all their valleys, the conductivity mass is 1.58 mₑ at 2° from b, 4.57 at 12° from the normal to the bc plane and 140 normal to the ab plane, with a harmonic mean of 3.49. The density-of-states mass is 2.50 mₑ, and so the complexity factor is 0.6, which is that mass over the conductivity mass's harmonic mean in all three directions, both unrounded, to the power 3/2. Among the calculated states within 0.1 eV of the edge, the next band of its spin lies at least 0.23 eV lower at the same wavevector.", "The holes' edge is of the majority spin. The density-of-states mass is that of one band with both spins which would hold as many carriers. The masses are averaged over any magnetic domains, with the moments held in their order, which a real crystal may have lost at 300 K.", "Real carriers in bands so narrow often hop as small polarons, which are left out.", "The remaining notes are on the crystal's structure and ground state.", "The crystal comes out as a metal with its U, which suits insulators: a U favours moments, and an order of charges or orbitals that would open a gap can be missed."], "on_the_method": {"known_error": "We have no test on magnets or on bands so narrow or on so narrow a gap, and in our tests on 15 crystals without moments and with gaps over 1 eV, HSE06's electron masses were typically 10% from the measured ones, while holes' are less sure."}}, "run_times": {"this_property": ["HSE06 single point with band energies, 94 runs (46 atoms, 40 k-points, spin-polarised): from 23 min (bands at 5 k-points) to 54 min (bands at 8 k-points) on 32 vCPUs (AMD EPYC), summing to 66 h.", "PBEsol+U single point, 2 runs (46 atoms, 6 k-points, spin-polarised): 27 to 73 s each on 4 vCPUs (AMD EPYC).", "PBEsol+U search for the lowest filling of the orbitals (46 atoms, 6 k-points, spin-polarised, light settings): 6.9 min on 4 vCPUs (AMD EPYC).", "Together these used 2124 vCPU-hours."]}}